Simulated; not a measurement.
{"formula": "FrLaZnTe3", "space_group": "Cmcm", "property": "orbital make-up of the electronic states", "method": {"name": "r²SCAN+rVV10, with Löwdin's projections of the states", "program": "our DFT code", "known_error": "In our tests on 61 crystals, our DFT code and VASP agreed within 0.05 eV on a centre and 1 point on a share nine times in ten, but another choice of orbitals often changes a share by 10 to 60% of itself, and typically moves a centre by 0.1 eV, or by 0.3 for an early metal's d and 0.7 for a metal's p."}, "notes": ["Our DFT code projects the states on free atoms' orbitals, made orthogonal by Löwdin's method, and our own script averages over energy, so counts and shares are approximate.", "A shell's centre is the mean energy of the middle 80% of its filled states, over all its element's atoms, and its marks are the means around their 10% and 90% points. Its count includes its share of the bonds, so a formally empty shell has one too.", "In our tests against measurement (in arXiv:1505.05245 and arXiv:2007.11150), r²SCAN put the d states of Zn and Cd 1.6 to 3.2 eV too high.", "Energies are from the valence-band top, and states are counted down to −12 eV, or −17 for La 5d, Zn 3d, Te 5s and Te 5p. A shell may have gaps between its marks, so its centre is a mean and needn't be a level. Weight in a distant band can pull a mark far out, and the centre too.", "The shares of the highest filled and the lowest empty state are means over any states that are degenerate with them. Those within 0.3 eV can differ, since a flatter band nearby can outweigh that state.", "The rest of the states lies in shells that aren't named, such as most elements' outer s, or in no orbital, as between the atoms. At the lowest empty state it is so large that the named shells are a poor description. Most metals' empty p shells aren't projected on, so their neighbours' counts and shares take in part of that weight.", "The d shell of La is wide enough to take in part of the neighbours' states, so its weight in the filled states can be too high.", "The f shell of La is empty in the free atom, so its count is mixed in from other states, and its weight in the filled states depends much on the projection.", "r²SCAN puts the empty f levels of La too low, so their share of the lowest empty states can be too high.", "These states are calculated without spin–orbit coupling, which would split Te 5p.", "The remaining notes are on the crystal's structure and ground state.", "Nearly all the compounds of Fr from which the hull is built are copies of like elements' compounds, so a missing competing phase is likelier than usual.", "The gap in r²SCAN+rVV10 is typically 20 to 30% too narrow, by our tests.", "With spin–orbit coupling a gap in r²SCAN+rVV10 is usually too narrow, so it needn't be nearer the real one than the gap without."], "structure": {"cell": {"a": 4.55, "b": 16.986, "c": 12.143}, "sites": [["Fr", "4c", 0, 0.2591, 0.25], ["La", "4a", 0, 0, 0], ["Zn", "4c", 0, 0.5413, 0.25], ["Te", "4c", 0, 0.9446, 0.25], ["Te", "8f", 0, 0.375, 0.5666]], "relaxed_in": "r²SCAN+rVV10", "starting_structure": "a guess, made by putting other elements into another crystal's structure, with its cell estimated from like compounds, by learned potentials and a fit to DFT's volumes"}, "values": {"filled_shells": {"La 5d": {"electrons_per_atom": 1.9, "centre_eV": null, "lower_mark_eV": null, "upper_mark_eV": -1.0}, "La 4f": {"electrons_per_atom": 0.2, "centre_eV": -0.81, "lower_mark_eV": -3.2, "upper_mark_eV": -0.2}, "Zn 3d": {"electrons_per_atom": 10.0, "centre_eV": -6.65, "lower_mark_eV": -6.7, "upper_mark_eV": -6.6}, "Te 5s": {"electrons_per_atom": 1.8, "centre_eV": -10.15, "lower_mark_eV": -10.7, "upper_mark_eV": -8.3}, "Te 5p": {"electrons_per_atom": 4.8, "centre_eV": -1.49, "lower_mark_eV": -3.4, "upper_mark_eV": -0.5}}, "shares_within_0.3_eV_of_the_valence_band_top_percent": {"Te 5p": 90, "La 4f": 5, "La 5d": 2, "Zn 3d": 1, "the rest": 3}, "shares_within_0.3_eV_of_the_conduction_band_bottom_percent": {"La 5d": 55, "Te 5p": 12, "La 4f": 3, "Te 5s": 2, "the rest": 28}, "shares_of_the_highest_filled_state_percent": {"Te 5p": 90, "La 4f": 7, "Zn 3d": 1, "the rest": 2}, "shares_of_the_lowest_empty_state_percent": {"La 5d": 38, "Te 5p": 11, "Te 5s": 7, "the rest": 43}}, "ground_state": {"method": "r²SCAN+rVV10", "program": "our DFT code", "energy_above_hull_meV_per_atom": 0, "magnetic_order": "none"}, "notes_on_the_results": {"notes": ["Part of La 5d lies far down, among the s bands, which pull its lower mark down to −9.2 eV, and can pull its centre too, which comes out at −2.45 eV, so neither is given as a value."]}, "run_times": {"this_property": ["Our DFT code, r²SCAN+rVV10 single point with density of states (12 atoms, 108 k-points, 845-point k-mesh for the density of states): 2.9 min on 16 vCPUs (Intel Xeon)."]}}